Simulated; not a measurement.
{"material": "amorphous Si₆₁B₃₉ oxide", "nominal_atomic_percent": {"B": 13.9, "O": 64.35, "Si": 21.75}, "how_its_cells_were_made": "The learned potential PET-MAD-S 1.6 cooled 6 melts of about 101 atoms (starting temperature 4300 to 4500 K) at 120 K/ps, with its pressure corrected to DFT's, to 45% of their starting temperature, and then to 300 K in a few ps. VASP, in r²SCAN+rVV10 without spin, then relaxed each glass's atoms and volume at 0 K. Springs kept the hot anions from pairing. So fast a quench leaves more disorder than a real glass has, and the composition may really crystallise or unmix.", "cell": "Number 4 of 6. One cell's values scatter about the glass's.", "atoms_in_the_cell": {"B": 14, "O": 65, "Si": 22}, "structure": {"method": "A learned potential's quench, last relaxed in r²SCAN+rVV10 by our DFT code.", "cubic_cell_side_angstrom": 11.275, "positions_angstrom": {"B": [[7.94, 7.56, 7.99], [8.5, 4.51, 2.22], [6.13, 1.72, 5.33], [3.43, 10.5, 6.84], [8.08, 2.36, 3.56], [6.13, 9.29, 1.45], [2.07, 2.29, 7.48], [1.89, 8.92, 3.02], [7.56, 7.51, 0.98], [1.19, 5.11, 1.38], [2.25, 5.19, 3.58], [11.16, 4.74, 4.47], [0.57, 9.62, 10.21], [3.09, 7.96, 7.16]], "O": [[0.83, 10.96, 10.16], [5.73, 0.33, 10.0], [6.88, 10.09, 0.6], [0.69, 8.41, 3.41], [3.1, 0.12, 5.86], [1.09, 8.84, 11.19], [2.78, 6.96, 6.29], [6.13, 0.43, 5.81], [10.71, 1.07, 5.67], [5.14, 6.98, 5.27], [3.56, 7.64, 8.39], [2.25, 4.92, 2.24], [3.36, 2.65, 7.74], [2.53, 8.28, 2.01], [7.22, 6.38, 0.3], [3.89, 9.64, 10.13], [10.45, 10.57, 3.15], [2.93, 9.24, 6.72], [4.21, 10.93, 7.88], [8.56, 10.88, 5.29], [11.07, 3.36, 4.48], [3.21, 7.26, 10.96], [4.96, 9.82, 1.92], [6.62, 10.99, 3.4], [3.42, 5.35, 4.22], [10.99, 9.06, 9.29], [3.23, 0.82, 10.06], [10.05, 2.63, 10.82], [5.46, 1.11, 1.36], [7.14, 2.16, 4.53], [8.32, 3.68, 3.28], [4.33, 4.85, 6.65], [8.66, 8.27, 0.64], [5.51, 2.85, 10.64], [1.57, 1.29, 4.13], [4.09, 0.62, 3.47], [5.1, 2.56, 5.64], [5.65, 7.8, 10.01], [11.02, 1.51, 1.73], [1.03, 6.32, 0.79], [8.61, 9.99, 9.85], [1.35, 1.55, 8.37], [1.3, 2.17, 10.97], [8.75, 5.85, 2.47], [8.41, 4.05, 0.95], [9.5, 8.07, 3.76], [7.67, 1.62, 0.05], [1.47, 2.71, 6.33], [2.37, 10.03, 3.64], [10.07, 5.53, 4.69], [7.97, 6.9, 9.18], [10.83, 9.66, 5.5], [7.86, 3.63, 9.69], [7.66, 6.63, 4.76], [8.91, 8.47, 7.69], [0.3, 4.09, 1.16], [9.85, 10.86, 7.65], [6.9, 7.32, 7.15], [6.58, 8.05, 1.81], [5.81, 5.26, 9.61], [6.62, 9.11, 5.24], [9.37, 10.89, 0.9], [8.74, 1.34, 2.93], [5.87, 3.19, 8.01], [1.07, 5.36, 4.25]], "Si": [[0.57, 2.09, 5.14], [8.5, 2.98, 11.03], [9.87, 0.45, 2.19], [7.01, 10.64, 4.94], [6.61, 7.53, 5.57], [4.07, 8.07, 9.86], [9.99, 10.95, 6.04], [9.61, 9.59, 8.64], [5.26, 0.03, 2.54], [6.24, 3.72, 9.47], [8.42, 9.82, 0.17], [4.3, 11.06, 9.48], [2.75, 0.18, 4.27], [10.66, 9.18, 3.96], [1.65, 1.04, 9.89], [3.9, 6.01, 5.61], [0.03, 2.61, 0.58], [1.95, 7.66, 0.62], [6.06, 1.41, 11.17], [9.04, 6.52, 3.94], [4.63, 3.31, 6.98], [6.67, 6.54, 10.08]]}}, "density": {"method": "The volume that VASP's r²SCAN+rVV10 gave after the learned potential's quench.", "known_error": "It was 4% from the measured density (root mean square) in 45 oxide glasses and dense films.", "g_per_cm3": 2.1}, "thermal_conductivity": {"method": "Calculated by the harmonic theory of Allen and Feldman, in r²SCAN+rVV10 without spin, by our plane-wave PAW DFT code. That relaxed the cell's atoms again at its volume, to 0.003 eV/Å, and found its force constants by perturbation theory, at 500 eV and Γ. They were interpolated to 4×4×4 wavevectors, with the long-ranged forces of the Born charges. A mode's diffusivity sums its couplings to the others by the heat flux, and we gave that sum's delta function a Gaussian's standard deviation of 1.7 meV, which is four spacings of the lower half of the modes. The modes have Bose–Einstein statistics, and the structure is frozen at every temperature. Anharmonicity, the long free paths of sound waves, any electrons' heat and a film's interfaces are left out.", "known_error": "It usually reads low, and it failed its check on films. For about 55 bulk oxide glasses at room temperature, it gave a median 0.8 of the measured value, and 0.65 to 1.1 for eight in ten. About a quarter of those were measured as diffusivities, which we multiplied by our own heat capacities. For 19 oxide and nitride films the median was 0.8 too, but that range was 0.5 to 1.6, and it predicted the changes between one laboratory's films no better than assuming none. In–Zn and In–Ga–Zn oxides read 0.45 to 0.75, and no oxide of Hf or Zr could be checked. Other temperatures are nearly unchecked, and the cold values can be much lower still, as Si₃N₄'s was at 100 K.", "at_300_k_w_per_m_k": 0.815, "along_x_y_and_z_at_300_k_w_per_m_k": [0.742, 0.914, 0.787], "by_temperature_w_per_m_k": {"100 K": 0.411, "150 K": 0.562, "200 K": 0.671, "250 K": 0.752, "300 K": 0.815, "400 K": 0.905, "500 K": 0.965, "600 K": 1.01}}, "dielectric_response": {"method": "Perturbation theory in r²SCAN+rVV10 by our DFT code, on a shifted 2×2×2 mesh, with the ions' part from the harmonic modes at Γ. One soft mode can dominate that part in a cell.", "known_error": "These weren't themselves checked against measurements. In 356 oxide cells both constants were a median 2% above those of a method in VASP, whose static constant erred by about 25% against measured oxides. That one was 1.6 to 1.8 times too high for five of nine films with much La or Zr, and only 0.4 to 0.6 of the four highest measured constants, those of Nb₂O₅, SrTa₂O₆, LaLuO₃ and a bismuth borate.", "electronic_dielectric_constant": 2.14, "static_dielectric_constant": 3.69, "mean_born_charges_e": {"B": 2.26, "O": -1.6, "Si": 3.28}}, "run_times": ["r²SCAN+rVV10 relaxation, perturbation theory with a field and Allen–Feldman sums in our DFT code (101 atoms): 406 s on 16 vCPUs (AMD EPYC)."]}